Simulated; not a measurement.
{"formula": "CaTa4O11", "space_group": "P6_322", "property": "relaxed structure and ground state", "method": {"name": "r²SCANh", "program": "dft", "in_general": "The crystal is relaxed with density functional theory in a plane-wave PAW code, using r²SCANh, a hybrid of r²SCAN with a tenth of exact exchange, with spin. DFT starts from a learned potential's guess (PET-MAD or PET-OMat) where that lies near the starting structure, and from the starting structure too where the guess goes far. A few collinear magnetic orders are tried wherever a moment survives, and the relaxation keeps the starting symmetry unless such an order lowers it. All this is at 0 K, for perfectly ordered crystals, without zero-point energy, spin–orbit coupling, a Hubbard U or long-range dispersion forces. Here r²SCAN relaxes each crystal first and searches its magnetic orders. r²SCANh then relaxes it again on a coarser k-mesh, and its energy is corrected to the usual mesh by the change that r²SCAN shows between the two. That leaves an error of about 2 meV per atom in an insulator, and up to 20 in a metal. Where both functionals give a crystal no moments and a gap of over 0.15 eV, and r²SCAN shows that the coarser mesh displaces its structure, that is corrected in the same way."}, "values": {"volume_Å3_per_atom": 12.79, "density_g_per_cm3": 7.63, "formation_energy_eV_per_atom": -3.233, "band_gap_eV": 4.95, "least_direct_gap_eV": 5.01, "magnetic_order": "none"}, "structure": {"cell": {"a": 6.207, "c": 12.262}, "sites": [["Ca", "2c", "1/3", "2/3", 0.25], ["Ta", "2d", "1/3", "2/3", 0.75], ["Ta", "6g", 0.6413, 0, 0], ["O", "4f", "1/3", "2/3", 0.0339], ["O", "6g", 0.2461, 0, 0], ["O", "12i", 0.0545, 0.4345, 0.6557]], "relaxed_in": "r²SCANh", "starting_structure": "a measured one from the Crystallography Open Database", "before_relaxation": {"space_group": "P6_322", "cell": {"a": 6.217, "c": 12.271}, "sites": [["Ca", "2c", "1/3", "2/3", 0.25], ["Ta", "2d", "1/3", "2/3", 0.75], ["Ta", "6g", 0.6411, 0, 0], ["O", "4f", "1/3", "2/3", 0.038], ["O", "6g", 0.25, 0, 0], ["O", "12i", 0.059, 0.43, 0.656]]}}, "measured": ["Measured at an unlisted temperature: a = 6.217 Å and c = 12.271 Å (Isobe et al., Acta Crystallographica B 31, 908, 1975; COD 2106525). The relaxed volume is 0.4% smaller. In the measured cell, the relaxed fractional coordinates put every atom within 0.05 Å of its measured place."], "notes_on_the_results": {"notes": ["Relaxed CaTa₄O₁₁: space group P6_322, 32 atoms in the primitive cell, 12.79 Å³ per atom, 7.63 g/cm³", "Neighbours: Ca has 8 O (6 at 2.45 and 2 at 2.65 Å). Ta1 has 6 O at 1.98 Å [TaO₆ octahedron, angles 82 to 102°]. Ta2 has 7 O (6 at 1.95 to 2.04 and 1 at 2.45 Å) [TaO₇ pentagonal bipyramid]. O1 has 3 Ta at 2.04 Å and 1 Ca at 2.65 Å. O2 has 3 Ta (2 at 1.97 and 1 at 2.45 Å, the nearest two 156° apart). O3 has 2 Ta at 1.95 and 1.98 Å (137° apart) and 1 Ca at 2.45 Å. The shortest Ta–Ta distance is 3.46 Å and Ca–Ta 3.58 Å.", "Formation energy: −3.233 eV per atom, from fcc Ca (space group Fm-3m), bcc Ta (space group Im-3m) and O₂ molecules.", "Magnetism: no moments.", "r²SCAN had relaxed the crystal to 12.87 Å³ per atom.", "Band gap (r²SCANh): 4.95 eV, indirect, from A to a point near k = (0.32, 0.32, 0.2). The least direct gap is 5.01 eV, at a point near k = (0, 0, 0.25). On this structure r²SCAN's gap is 4.11 eV, and its least direct gap is 4.18 eV. Here k is in the reciprocal axes of the conventional cell."]}, "run_times": {"this_calculation": ["The learned potential PET-MAD, first guess at the structure, which DFT may not use (32 atoms): 18 s on 4 vCPUs (AMD EPYC).", "r²SCAN single point, 4 runs (32 atoms): from 20 s (32 k-points, spin-polarised) to 39 s (108 k-points) on 4 vCPUs (AMD EPYC), summing to 1.9 min.", "r²SCAN relaxation (32 atoms, 32 k-points, 5 steps): 9 s on 16 vCPUs (AMD EPYC).", "r²SCANh relaxation (32 atoms, 18 k-points, 5 steps): 68 s on 16 vCPUs (AMD EPYC).", "r²SCAN single point with band energies, 2 runs (32 atoms, 32 k-points): 10 s (bands at 21 k-points) and 14 s (bands at 41 k-points) on 16 vCPUs (AMD EPYC).", "r²SCAN single point with band energies (32 atoms, 32 k-points, bands at 12 k-points): 33 s on 4 vCPUs (AMD EPYC).", "r²SCANh single point with band energies (32 atoms, 18 k-points, bands at 2 k-points): 38 s on 16 vCPUs (AMD EPYC).", "Together these used 48 vCPU-minutes."]}}